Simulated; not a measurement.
{"formula": "Cu3Si", "space_group": "Pm-3m", "property": "surface energy and work function", "of": {"face": "(1 1 0)", "termination": "half a plane of Cu, with CuSi at 1.27 Å beneath it as cut"}, "method": {"name": "r²SCAN on a slab", "program": "dft", "known_error": "In our r²SCAN tests, work functions were 0.2 eV too low on average and up to 0.7 (37 faces of 16 crystals), and five elements' mean surface energies within 21% of measurement; compounds' are untested."}, "notes": ["The surface stress is rough: in our test on one face of a metal, it went from 0.8 to 1.9 N/m with the mesh and the thickness.", "The cut leaves half of one plane on each side, and a face that ends in a whole plane can have very different values.", "The cut breaks 32.8 Cu–Cu (2.54 Å) and 32.8 Cu–Si (2.54 Å) bonds per nm², for the two new faces together.", "The slab is bare and stoichiometric. A learned potential (PET-OMat) chose its cut and starting positions, from which r²SCAN relaxed it. A reconstruction may have been missed, and no other thickness was tried."], "caution": "The crystal's structure or ground state is in some doubt; see the notes after the results.", "values": {"surface_energy_J_per_m2": 1.51, "work_function_eV": 4.54, "tensile_surface_stress_averaged_over_directions_N_per_m": 2.1, "outer_atoms_move_out_from_slab_middle_A": {"Cu": -0.23}}, "structure": {"cell": {"a": 3.596}, "sites": [["Cu", "3c", 0, 0.5, 0.5], ["Si", "1a", 0, 0, 0]], "relaxed_in": "r²SCAN", "starting_structure": "a calculated one from the Alexandria database", "slab": {"atoms": 48, "thickness_A": 15.3, "surface_cell": {"a": 5.09, "b": 7.19, "gamma": 90.0}}}, "ground_state": {"method": "r²SCAN", "program": "dft", "energy_above_hull_meV_per_atom": 36, "magnetic_order": "none"}, "notes_on_the_results": {"notes": ["Another cut of this face gives 1.43 J/m².", "The remaining notes are on the crystal's structure and ground state.", "Another structure of this formula, one built by analogy in space group Pmmn, lies 24 meV per atom below the crystal."]}, "run_times": {"this_property": ["The learned potential PET-OMat, first guess at the structure, which DFT may not use (4 atoms): 7 s on 4 vCPUs (AMD EPYC).", "The learned potential PET-OMat, screening and relaxations of candidate slabs, 3 runs (at most 112 atoms): from 26 s (1 face) to 93 s (8 faces) on 16 vCPUs (AMD EPYC), summing to 2.8 min.", "r²SCAN relaxation in a fixed cell, 4 runs (cell with vacuum): from 14 s (28 atoms, 64 k-points, 4 steps) to 3.8 min (48 atoms, 48 k-points, 5 steps) on 16 vCPUs, summing to 5.8 min.", "r²SCAN single point, 3 runs (cell with vacuum): from 39 s (28 atoms, 121 k-points) to 64 s (48 atoms, 88 k-points) on 16 vCPUs, summing to 2.7 min.", "r²SCAN single point, 4 runs: from 22 s (4 atoms, 4,864 k-points) to 84 s (8 atoms, 2,288 k-points) on 4 vCPUs (Intel Xeon), summing to 3.7 min.", "Together these used 3.3 vCPU-hours.", "These runs were for 4 cuts of its faces together."]}}